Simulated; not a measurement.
{"formula": "Mg2OS", "space_group": "Pmmn", "property": "surface energy and band edges", "of": {"face": "(1 0 1)", "termination": "S, with MgO at 0.75 Å beneath it as cut"}, "method": {"name": "r²SCAN on a slab, with HSE06 for the band edges that are marked so", "program": "dft", "known_error": "In our tests on ten faces, ionisation energies were on average 0.4 eV off in HSE06 and 0.8 in r²SCAN, and up to 1.1 and 1.7 too low (MgO), and seven faces' affinities 0.3 and 0.4 eV off on average, and up to 0.9 and 1.2; the surface energy is untested."}, "notes": ["The band edges are the crystal's own, and leave out the face's states in the gap.", "The cut breaks 17.4 Mg–S (2.66 to 2.81 Å) and 5.8 Mg–O (2.08 Å) bonds per nm², for the two new faces together.", "The slab is bare and stoichiometric. A learned potential (PET-OMat) chose its cut and starting positions, from which r²SCAN relaxed it, with its middle held. A reconstruction may have been missed.", "The remaining notes are on the crystal's structure and ground state.", "The gap in r²SCAN is typically 20 to 30% too narrow, by our tests."], "structure": {"origin_choice": 2, "cell": {"a": 3.526, "b": 3.994, "c": 7.872}, "sites": [["Mg", "2a", 0.25, 0.25, 0.1596], ["Mg", "2b", 0.25, 0.75, 0.4419], ["O", "2a", 0.25, 0.25, 0.4185], ["S", "2a", 0.25, 0.25, 0.8363]], "relaxed_in": "r²SCAN", "starting_structure": "a calculated one from the Alexandria database", "slab": {"atoms": 48, "thickness_A": 19.3, "surface_cell": {"a": 3.99, "b": 8.63, "gamma": 90.0}}}, "values": {"surface_energy_J_per_m2": 1.02, "ionisation_energy_eV": 6.26, "electron_affinity_eV": 2.32, "ionisation_energy_hse06_eV": 6.58, "electron_affinity_hse06_eV": 2.23, "gap_at_face_eV": 3.17, "filled_surface_states_above_valence_top_eV": 0.11, "empty_surface_states_below_conduction_bottom_eV": 0.66, "tensile_surface_stress_averaged_over_directions_N_per_m": 0.9, "outer_atoms_move_out_from_slab_middle_A": {"S": 0.06}}, "ground_state": {"method": "r²SCAN", "program": "dft", "energy_above_hull_meV_per_atom": 68, "magnetic_order": "none"}, "run_times": {"this_property": ["The learned potential PET-OMat, first guess at the structure, which DFT may not use (8 atoms): 10 s on 4 vCPUs (AMD EPYC).", "The learned potential PET-OMat, screening and relaxations of candidate slabs, 3 runs (at most 128 atoms): from 41 s (1 face) to 3.0 min (13 faces) on 16 vCPUs (AMD EPYC), summing to 5.1 min.", "r²SCAN relaxation in a fixed cell (16 atoms, 25 k-points, cell with vacuum, 3 steps): 9 s on 4 vCPUs (Intel Xeon 6975P-C).", "r²SCAN single point, 2 runs: 6 s (8 atoms, 144 k-points) and 9 s (16 atoms, 36 k-points, cell with vacuum) on 4 vCPUs (Intel Xeon 6975P-C).", "r²SCAN relaxation in a fixed cell, 5 runs (cell with vacuum): from 7 s (24 atoms, 25 k-points, 2 steps) to 18 s (48 atoms, 10 k-points, 5 steps) on 16 vCPUs (AMD EPYC), summing to 59 s.", "r²SCAN single point, 7 runs: from 7 s (8 atoms, 126 k-points) to 26 s (24 atoms, 36 k-points, cell with vacuum) on 4 vCPUs (AMD EPYC), summing to 1.8 min.", "r²SCAN single point, 3 runs (18 k-points, cell with vacuum): from 10 s (40 atoms) to 17 s (48 atoms) on 16 vCPUs (AMD EPYC), summing to 38 s.", "r²SCAN single point with band energies, 3 runs (cell with vacuum): from 15 s (24 atoms, 36 k-points, bands at 44 k-points) to 39 s (48 atoms, 18 k-points, bands at 26 k-points) on 16 vCPUs (AMD EPYC), summing to 78 s.", "r²SCAN single point with band energies (8 atoms, 64 k-points, bands at 1 k-point): 5 s on 4 vCPUs (AMD EPYC).", "HSE06 single point (8 atoms, 64 k-points): 8 s on 16 vCPUs (AMD EPYC).", "HSE06 single point, 3 runs (cell with vacuum): from 14 s (16 atoms, 16 k-points) to 49 s (32 atoms, 8 k-points) on 16 vCPUs (AMD EPYC), summing to 84 s.", "Together these used 2.7 vCPU-hours.", "These runs were for 3 cuts of its faces together."]}}